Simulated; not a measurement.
{"formula": "YNi9Si3", "space_group": "C2/m", "property": "plasma frequency and Fermi velocity", "method": {"name": "r²SCAN", "program": "The DFT code and BoltzTraP2 26.3.1", "known_error": "In our tests on 28 metals, its plasma frequencies missed the measured ones by 13% in the median and were mostly too high, most of all in the magnets Fe and FeSn, at 1.7 and 2.6 times the measured."}, "notes": ["BoltzTraP2 interpolated the bands from 3064 irreducible k-points. The sums over the Fermi surface are at 300 K, without spin–orbit coupling. The plasma frequency is Drude's, unscreened. All electrons are taken to have one mean free path λ, which isn't calculated. Correlations that make electrons heavier are left out."], "values": {"plasma_frequency_eV": 3.07, "rms_fermi_velocity_1e5_m_per_s": 2.6, "resistivity_times_mean_free_path_1e-16_ohm_m2": 15.2, "lowest_plasma_frequency_eV": 2.75, "highest_plasma_frequency_eV": 3.27, "resistivity_times_mean_free_path_along_best_axis_1e-16_ohm_m2": 13.2, "resistivity_times_mean_free_path_along_worst_axis_1e-16_ohm_m2": 18.3}, "structure": {"cell": {"a": 4.738, "b": 11.478, "c": 6.037, "beta": 111.21}, "sites": [["Y", "2a", 0, 0, 0], ["Ni", "2c", 0, 0, 0.5], ["Ni", "8j", 0.1029, 0.386, 0.2244], ["Ni", "8j", 0.1582, 0.1775, 0.344], ["Si", "2d", 0, 0.5, 0.5], ["Si", "4e", 0.25, 0.25, 0]], "relaxed_in": "r²SCAN", "starting_structure": "a calculated one from the Alexandria database"}, "ground_state": {"method": "r²SCAN", "program": "dft", "energy_above_hull_meV_per_atom": 62, "magnetic_order": "none"}, "notes_on_the_results": {"notes": ["The plasma frequency is 3.27 eV at 14° from [10−1], 3.16 along [101] and 2.75 along b, with a root mean square of 3.07. On their own k-mesh, these sums have 0.63 states per eV and atom at the Fermi level.", "The resistivity times λ is 13.2 × 10⁻¹⁶ Ω m² at 15° from a, 15.0 at 15° from the normal to the ab plane and 18.3 along b, with a harmonic mean of 15.2."]}, "run_times": {"this_property": ["r²SCAN single point with band energies, 11 runs (13 atoms, 375 k-points): from 18 s (bands at 144 k-points) to 37 s (bands at 766 k-points) on 16 vCPUs, summing to 4.5 min.", "BoltzTraP2, band interpolation and Boltzmann transport, 4 runs (13 atoms, 9 bands): from 4 s (144 irreducible k-points) to 55 s (3,064 irreducible k-points) on 4 vCPUs (AMD EPYC), summing to 71 s.", "Together these used 76 vCPU-minutes."]}}